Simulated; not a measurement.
{"formula": "Sr4Ag2In", "space_group": "R-3m", "property": "Bader charges", "method": {"name": "r²SCAN, with Bader's analysis of the density", "program": "our DFT code", "known_error": "In our tests on over 100 crystals, our DFT code's and VASP's mean charges of an element differed by 0.01 e in the median, and by about 0.3 e at most, in perchlorates, where our DFT code's match a calculation with all the electrons."}, "notes": ["Sites are numbered by element in the order of the structure's list, and are given only where an element's atoms differ by 0.05 e or more.", "A Bader charge is not an oxidation state: in a salt it's usually smaller, and in an alloy it also counts how the atoms share the space.", "Our own script averages the atoms' charges, and gives any maximum of the density on a bond between two like atoms of a non-metal or metalloid to those atoms.", "Electrons between the atoms, as in an electride, count as an atom's unless the density has a maximum there."], "structure": {"cell": {"a": 5.606, "c": 26.98}, "sites": [["Sr", "6c", 0, 0, 0.1256], ["Sr", "6c", 0, 0, 0.3764], ["Ag", "6c", 0, 0, 0.2513], ["In", "3a", 0, 0, 0]], "relaxed_in": "r²SCAN", "starting_structure": "a calculated one from the Alexandria database"}, "values": {"mean_charges_e": {"Sr": 1.23, "Ag": -1.68, "In": -1.57}, "charges_of_unlike_sites_e": {"Sr1": 1.2, "Sr2": 1.26}, "mean_basin_volumes_Å3": {"Sr": 24.8, "Ag": 50.5, "In": 44.5}}, "ground_state": {"method": "r²SCAN", "program": "our DFT code", "energy_above_hull_meV_per_atom": 69, "magnetic_order": "none"}, "run_times": {"this_property": ["Our DFT code, r²SCAN single point with Bader charges (7 atoms, 392 k-points): 17 s on 4 vCPUs (AMD EPYC)."]}}